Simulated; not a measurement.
{"formula": "Cd2Ge2As3P", "space_group": "C2", "property": "point defect", "of": {"defect": "C on As's site", "site": ["As", "4c", 0.2505, 0.2608, 0.7244]}, "method": {"name": "r²SCAN+rVV10 supercell at one k-point, searched from several starting structures in PBEsol, corrected for its size, and set against HSE06's band edges", "program": "VASP 6.6.1, with our DFT code for the band edges and the permittivity, and pydefect 0.10.1 for the correction", "known_error": "Twenty-four acceptors' levels were 0.26 eV from measured ones on average, and mostly too deep; formation energies were 0.5 eV off for Schottky and Frenkel pairs, nearly all in halides, and a like calculation of neutral oxygen vacancies was 0.8 eV off."}, "notes": ["Only the nearest neighbours are listed, so longer bonds may be left out."], "caution": "Some of these results are doubtful; see the notes after them.", "structure": {"cell": {"a": 12.538, "b": 5.921, "c": 5.879, "beta": 117.47}, "sites": [["Cd", "4c", 0.1205, 0, 0.8608], ["Ge", "4c", 0.1236, 0.5125, 0.3781], ["As", "2a", 0, 0.2878, 0], ["As", "4c", 0.2505, 0.2608, 0.7244], ["P", "2b", 0, 0.7225, 0.5]], "relaxed_in": "r²SCAN+rVV10", "starting_structure": "a calculated one from the Open Quantum Materials Database"}, "values": {"host_band_gap_eV": 0.82, "stable_charges": [0, -1], "transition_levels": [{"charges": "0/-1", "above_valence_band_eV": 0.02, "below_conduction_band_eV": 0.8, "kind": "shallow acceptor"}], "formation_energy_with_fermi_level_at_valence_band_top_eV": {"0": 2.78, "-1": 2.79}, "formation_energy_with_fermi_level_in_mid_gap_eV": 2.39, "growth_for_these_energies": {"favours_the_defect": "most", "chemical_potentials_from_elements_at_0_K_eV": {"C": 0.0, "As": -0.21}, "in_equilibrium_with": ["elemental C", "elemental Ge", "solid CdGeP₂ from the Materials Project", "solid Cd₃As₂ from the Materials Project"]}}, "ground_state": {"method": "r²SCAN+rVV10", "program": "our DFT code", "energy_above_hull_meV_per_atom": 2, "magnetic_order": "none"}, "notes_on_the_results": {"notes": ["Charges from +1 to −1 were calculated, in a supercell of 48 atoms whose images lie 10.9 Å apart. There, at one mean-value k-point, away from Γ, VASP relaxed nine defect structures with PBEsol, and then, with r²SCAN+rVV10, the best at each charge that the defect held. A relaxation stops, often at its first step in the second functional, once it is predicted to gain under 4 meV more in the first or 8 meV in the second, and that gain is counted. One that runs out of steps may have up to 50 meV left. The size correction (after Kumagai and Oba) uses a static permittivity of 13.7 to 14.2 by axis, from our DFT code's perturbation theory with r²SCAN. That functional gives this crystal a direct gap of only 0.45 eV, so the permittivity is a rough one, from a coarse k-mesh that avoids the points of high symmetry. Of two sites it is on the one that is lowest at a charge of −1, by 0.14 eV in PBEsol. Its other charges were started only there, and on another site its levels may differ.", "Aligned by the mean electrostatic potential, HSE06's valence-band top lies 0.17 eV below r²SCAN+rVV10's, and its conduction-band bottom 0.20 eV above r²SCAN+rVV10's, whose gap is 0.44 eV with the supercell's settings. Unless it is said below, a deep level stays put while those edges move, so its depth changes by that edge's shift.", "The level (0/−1) is shallow: no deeper state of its hole was found by a search that began in PBEsol, and a hydrogen-like model with a calculated band mass of 0.23 free-electron masses binds it by roughly 0.016 eV.", "At a charge of −1, it has 2 Ge at 1.96 Å and 2 Cd at 2.27 Å, where As had 2 Ge at 2.43 Å and 2 Cd at 2.63 Å.", "These energies put the crystal 2 meV per atom above its competing phases of other formulas, which is within the functional's error, so it is taken as level with them, which narrows the chemical potentials' range or fixes them.", "With the Fermi level at the valence-band top, the formation energy is 6.28 eV at a charge of +1. By these runs that charge is never stable, and in a larger cell the defect may not keep it.", "The remaining notes are on the crystal's structure and ground state.", "In r²SCAN+rVV10, a gap as narrow as this crystal's is often half the real one, or less."]}, "run_times": {"this_property": ["Our DFT code, r²SCAN single point, 2 runs (8 atoms): 12 s (48 k-points) and 16 s (200 k-points) on 4 vCPUs (Intel Xeon 6975P-C).", "Our DFT code, r²SCAN single point with band energies, 3 runs (8 atoms): from 11 s (135 k-points, bands at 5 k-points) to 31 s (135 k-points, bands at 172 k-points) on 4 vCPUs, summing to 60 s.", "Our DFT code, HSE06 single point with band energies (8 atoms, 75 k-points, bands at 2 k-points): 69 s on 16 vCPUs (AMD EPYC).", "Our DFT code, r²SCAN DFPT permittivity and Born charges with their ground state (8 atoms, 50 k-points): 1.9 min on 16 vCPUs (AMD EPYC).", "Our DFT code, r²SCAN DFPT Γ-point phonons with their ground state (8 atoms, 50 k-points): 13 min on 16 vCPUs (AMD EPYC).", "pydefect, finite-size charge corrections, 8 runs: 2 to 3 s each on 4 vCPUs, summing to 18 s.", "Its runs, timed or not, include those on the perfect crystal, and any on an element, but not those behind its hull of competing phases."]}}